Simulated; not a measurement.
{"formula": "LaYSb2O8", "space_group": "I-4", "property": "orbital make-up of the electronic states", "method": {"name": "r²SCAN, with Löwdin's projections of the states", "program": "our DFT code", "known_error": "In our tests on 61 crystals, our DFT code and VASP agreed within 0.05 eV on a centre and 1 point on a share nine times in ten, but another choice of orbitals often changes a share by 10 to 60% of itself, and typically moves a centre by 0.1 eV, or by 0.3 for an early metal's d and 0.7 for a metal's p."}, "notes": ["Our DFT code projects the states on free atoms' orbitals, made orthogonal by Löwdin's method, and our own script averages over energy, so counts and shares are approximate.", "A shell's centre is the mean energy of the middle 80% of its filled states, over all its element's atoms, and its marks are the means around their 10% and 90% points. Its count includes its share of the bonds, so a formally empty shell has one too.", "What a shell has below the lowest energy that is counted, as in the 2s bands of N, O and F, is left out, so its count can be short.", "Energies are from the valence-band top, and states are counted down to −12 eV, or −17 for Sb 5s. A shell may have gaps between its marks, so its centre is a mean and needn't be a level. Weight in a distant band can pull a mark far out, and the centre too.", "The shares of the highest filled and the lowest empty state are means over any states that are degenerate with them. Those within 0.3 eV can differ, since a flatter band nearby can outweigh that state.", "The d shells of La and Y are wide enough to take in part of the neighbours' states, so their weight in the filled states can be too high.", "The f shell of La is empty in the free atom, so its count is mixed in from other states, and its weight in the filled states depends much on the projection.", "These states are calculated without spin–orbit coupling, which would split Sb 5p.", "The remaining notes are on the crystal's structure and ground state.", "The gap in r²SCAN is typically 20 to 30% too narrow, by our tests."], "caution": "Some of these results are doubtful; see the notes after them.", "values": {"filled_shells": {"La 5d": {"electrons_per_atom": 1.1, "centre_eV": -2.45, "lower_mark_eV": -4.8, "upper_mark_eV": -0.9}, "La 4f": {"electrons_per_atom": 0.2, "centre_eV": -1.48, "lower_mark_eV": -4.0, "upper_mark_eV": -0.3}, "Y 4d": {"electrons_per_atom": 1.1, "centre_eV": -2.43, "lower_mark_eV": -4.7, "upper_mark_eV": -1.0}, "Sb 5s": {"electrons_per_atom": 0.7, "centre_eV": -6.96, "lower_mark_eV": -7.6, "upper_mark_eV": -6.5}, "Sb 5p": {"electrons_per_atom": 1.1, "centre_eV": -3.74, "lower_mark_eV": -4.4, "upper_mark_eV": -2.6}, "O 2p": {"electrons_per_atom": 4.9, "centre_eV": -1.8, "lower_mark_eV": -4.5, "upper_mark_eV": -0.3}}, "shares_within_0.3_eV_of_the_valence_band_top_percent": {"O 2p": 96, "La 4f": 1, "the rest": 2}, "shares_within_0.3_eV_of_the_conduction_band_bottom_percent": {"O 2p": 30, "Sb 5s": 28, "La 4f": 1, "Y 4d": 1, "the rest": 40}, "shares_of_the_highest_filled_state_percent": {"O 2p": 97, "the rest": 2}, "shares_of_the_lowest_empty_state_percent": {"Sb 5s": 27, "O 2p": 27, "La 4f": 1, "the rest": 44}}, "structure": {"cell": {"a": 5.32, "c": 11.421}, "sites": [["La", "2a", 0, 0, 0], ["Y", "2c", 0, 0.5, 0.25], ["Sb", "2b", 0, 0, 0.5], ["Sb", "2d", 0, 0.5, 0.75], ["O", "8g", 0.1637, 0.2512, 0.4104], ["O", "8g", 0.1811, 0.7484, 0.8335]], "relaxed_in": "r²SCAN", "starting_structure": "a calculated one from the Alexandria database"}, "ground_state": {"method": "r²SCAN", "program": "our DFT code", "energy_above_hull_meV_per_atom": 69, "magnetic_order": "none"}, "notes_on_the_results": {"notes": ["The rest of the states lies in shells that aren't named, such as most elements' outer s, or in no orbital, as between the atoms. At the conduction-band bottom it is so large that the named shells are a poor description. Most metals' empty p shells aren't projected on, so their neighbours' counts and shares take in part of that weight."]}, "run_times": {"this_property": ["Our DFT code, r²SCAN single point with density of states (12 atoms, 5×5×5 k-mesh, 12×12×12 k-mesh for the density of states): 27 s on 16 vCPUs (AMD EPYC)."]}}